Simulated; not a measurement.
{"formula": "Sr2MgPt3Si4", "space_group": "P-4m2", "property": "relaxed structure and formation energy", "method": {"name": "r²SCAN", "program": "dft", "known_error": "On alloys and other crystals with few anions or none in our tests, it missed measured formation enthalpies by 0.05 eV per atom and volumes by 1.5% on average. Its competing phases and elements may have used any of our builds. Put on one zero, their energies agreed within 0.13 meV per atom in nine of ten, but about one magnetic run in fifty ended in another state."}, "notes": ["A learned potential took the relaxation's first steps, and DFT finished it. No distortion of lower symmetry was looked for, except any that an order of spins or orbitals brings, so the crystal may be unstable against one.", "The values with spin–orbit coupling rest on a further run, with no atom moved. All the others leave it out.", "The hull is built from a list of measured and predicted phases of these elements, in the same method. Most of those were relaxed by a learned potential and then loosely by DFT, which in a few left the potential's cell as it was.", "In our tests the cohesive energies of 22 transition metals missed by 0.4 eV per atom on average, and a compound carries its elements' errors in proportion.", "The states at the Fermi level are averaged over about 0.1 eV.", "A label such as Pt1 counts that element's sites, in the structure's order.", "The formation energy is relative to fcc Sr (ferromagnetic in r²SCAN, unlike the real metal; the moments lower that metal by about 8 meV per Sr atom), hcp Mg, fcc Pt and diamond Si.", "Our list of phases has no other structure of this formula, so none was compared."], "values": {"formation_energy_eV_per_atom": -0.838, "energy_above_hull_meV_per_atom": 61, "cohesive_energy_eV_per_atom": 4.94, "band_gap_eV": 0.0, "states_at_fermi_level_per_eV_per_atom": 0.38, "unenhanced_sommerfeld_coefficient_mJ_per_K2_per_mol_of_atoms": 0.91, "density_g_per_cm3": 7.87, "volume_Å3_per_atom": 18.94, "magnetic_order": "none", "formation_energy_with_spin_orbit_eV_per_atom": -0.83, "band_gap_with_spin_orbit_eV": 0.0, "states_at_fermi_level_with_spin_orbit_per_eV_per_atom": 0.39, "dimensions_of_bonding": 3, "is_polar": false, "nearest_neighbours_Å": {"Pt–Si": 2.45, "Mg–Si": 2.61, "Sr–Si": 3.25}, "neighbours": {"Sr": "8 Si (4 at 3.25 and 4 at 3.30 Å), 6 Pt (4 at 3.31 and 2 at 3.40 Å) and 2 Mg at 3.40 Å", "Mg": "4 Si at 2.61 Å, 4 Pt at 3.04 Å and 4 Sr at 3.40 Å", "Pt1": "4 Si at 2.61 Å, 4 Mg at 3.04 Å and 4 Sr at 3.40 Å", "Pt2": "5 Si (4 at 2.45 and 1 at 2.47 Å) and 4 Sr at 3.31 Å", "Si1 and Si2": "4 Pt at 2.45 Å, 4 Si at 3.04 Å and 4 Sr at 3.30 Å", "Si3": "3 Pt (1 at 2.47 and 2 at 2.61 Å), 2 Mg at 2.61 Å and 4 Sr at 3.25 Å"}, "shortest_distances_of_other_pairs_Å": {"Pt–Pt": 3.85}, "lowest_mixture_of_other_formulas": [{"formula": "SrPtSi", "space_group": "P2_13", "share_of_atoms": 0.412, "formation_energy_eV_per_atom": -1.095, "structure_is_from": "the Materials Project"}, {"formula": "SrPtSi3", "space_group": "I4mm", "share_of_atoms": 0.312, "formation_energy_eV_per_atom": -0.69, "structure_is_by_analogy": true}, {"formula": "Mg4Pt4Si3", "space_group": "C2/c", "share_of_atoms": 0.275, "formation_energy_eV_per_atom": -0.844, "structure_is_by_analogy": true}], "energy_above_that_mixture_meV_per_atom": 61}, "structure": {"cell": {"a": 4.294, "c": 10.272}, "sites": [["Sr", "2g", 0, 0.5, 0.2561], ["Mg", "1a", 0, 0, 0], ["Pt", "1b", 0.5, 0.5, 0], ["Pt", "2g", 0, 0.5, 0.6152], ["Si", "1c", 0.5, 0.5, 0.5], ["Si", "1d", 0, 0, 0.5], ["Si", "2g", 0, 0.5, 0.8556]], "relaxed_in": "r²SCAN", "before_relaxation": {"source": "a calculated one from the Alexandria database", "space_group": "P-4m2", "cell": {"a": 4.308, "c": 10.356}, "sites": [["Sr", "2g", 0, 0.5, 0.2557], ["Mg", "1a", 0, 0, 0], ["Pt", "1b", 0.5, 0.5, 0], ["Pt", "2g", 0, 0.5, 0.6159], ["Si", "1c", 0.5, 0.5, 0.5], ["Si", "1d", 0, 0, 0.5], ["Si", "2g", 0, 0.5, 0.8554]]}}, "notes_on_the_results": {"notes": ["No lower state came from starting with parallel spins."]}, "run_times": {"relaxation_and_ground_state": ["The learned potential PET-MAD, first guess at the structure, which DFT may not use (10 atoms): 13 s on 4 vCPUs (AMD EPYC).", "r²SCAN single point, 5 runs (10 atoms): from 11 s (192 k-points, light settings) to 22 s (486 k-points) on 4 vCPUs (AMD EPYC), summing to 91 s.", "r²SCAN relaxation (10 atoms, 196 k-points, 5 steps): 25 s on 4 vCPUs (AMD EPYC).", "r²SCAN relaxation (10 atoms, 486 k-points, 3 steps): 11 s on 16 vCPUs (AMD EPYC).", "r²SCAN single point with band energies (10 atoms, 256 k-points, bands at 126 k-points): 13 s on 16 vCPUs (AMD EPYC).", "r²SCAN single point with density of states (10 atoms, 147 k-points, 1,176-point k-mesh for the density of states): 23 s on 4 vCPUs (AMD EPYC).", "r²SCAN+SOC single point with density of states (10 atoms, 147 k-points, 1,176-point k-mesh for the density of states): 27 s on 16 vCPUs (AMD EPYC).", "Together these used 24 vCPU-minutes."]}}